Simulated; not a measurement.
{"formula": "K2Ru(SO4)2·6H2O", "space_group": "P2_1/c", "property": "vacancy", "of": {"defect": "K vacancy", "charge": 0}, "method": {"name": "r²SCAN supercell, relaxed in a fixed cell", "program": "dft", "known_error": "In 25 pure metals the vacancy's energy was 0.3 eV from the measured one on average and up to 1.1 eV off, and five vacancies other than O's in compounds with a gap were 0.2 to 1.1 eV too low; no alloy or metallic compound was checked, and of magnetic compounds only two oxides, whose O vacancies were 0.3 and 0.9 eV too high."}, "notes": ["It is in a supercell of 124 atoms that repeats every 9.4 Å.", "In the compound the chemical potential of K is at most its element's, and wherever it is lower, the vacancy costs less by as much.", "Only the neutral defect was calculated, though in a crystal with a gap a charged one may cost less.", "The remaining notes are on the crystal's structure and ground state.", "The gap in r²SCAN is typically 20 to 30% too narrow, by our tests."], "caution": "Some of these results are doubtful; see the notes after them.", "values": {"formation_energy_with_its_atom_put_in_its_element_eV": 2.68, "the_same_with_no_atom_moved_eV": 2.97, "element_as": "bcc K (space group Im-3m)", "change_of_net_moment_muB": null}, "structure": {"cell": {"a": 6.142, "b": 12.257, "c": 8.863, "beta": 104.89}, "sites": [["K", "4e", 0.3531, 0.155, 0.6422], ["Ru", "2a", 0, 0, 0], ["H", "4e", 0.0026, 0.1918, 0.8623], ["H", "4e", 0.0683, 0.6028, 0.7692], ["H", "4e", 0.0951, 0.1222, 0.2569], ["H", "4e", 0.3237, 0.0871, 0.2209], ["H", "4e", 0.3314, 0.6478, 0.5283], ["H", "4e", 0.3514, 0.559, 0.4067], ["S", "4e", 0.2714, 0.6318, 0.0843], ["O", "4e", 0.041, 0.1186, 0.832], ["O", "4e", 0.0486, 0.6705, 0.1004], ["O", "4e", 0.1706, 0.1136, 0.1728], ["O", "4e", 0.2441, 0.57, 0.9375], ["O", "4e", 0.3173, 0.5688, 0.508], ["O", "4e", 0.379, 0.5599, 0.2173], ["O", "4e", 0.4217, 0.727, 0.085]], "relaxed_in": "r²SCAN", "starting_structure": "a calculated one from the Materials Project"}, "ground_state": {"method": "r²SCAN", "program": "dft", "energy_above_hull_meV_per_atom": 27, "magnetic_order": "none"}, "notes_on_the_results": {"notes": ["In the unrelaxed cell, electrons or holes crowd the bands, for which our own rough estimate has taken 0.63 eV off. Without such corrections, relaxing gains 0.47 eV.", "Relaxing moves the nearest atoms: 7 O by between 0.03 Å inwards and 0.29 Å outwards; 3 H by 0.05 to 0.16 Å inwards.", "It has no moment in this cell, where both spins share an odd number of electrons equally, though a lone vacancy would have at least one unpaired. A state with 0.6 μB lies 0.13 eV lower in this cell. It was set aside, since it lies higher once each has its estimated correction for band filling. That estimate is rough for such a vacancy, so its moment is unsure. The crystal's gap in r²SCAN is 2.70 eV, and the vacancy leaves 1.0 holes in the valence band or near it. Further empty levels lie down to about 0.2 eV under the conduction band. Electrons or holes crowd the band of so small a cell, and an estimate of that, 0.45 eV, has been taken off the energy. Even so, the vacancy's energy can lie 0.5 eV from a lone one's.", "Many real oxides, nitrides and halides trap a hole on one or two anions beside a cation's vacancy, and a functional without exact exchange tends to spread it. So such a vacancy's empty levels may lie much deeper in the gap, and nothing here shows that it is a shallow acceptor.", "A learned potential (PET-OMat) gave DFT its first guess. It also pushed the atoms around this vacancy to look for other minima, and the lowest that it reached in that way led DFT to the same energy as another starting structure. From the undistorted crystal, DFT reached the same energy."]}, "run_times": {"this_property": ["The learned potential PET-OMat, relaxations of a supercell with a vacancy (123 atoms, 1 defect position): 6.9 min on 16 vCPUs (AMD EPYC).", "r²SCAN relaxation in a fixed cell, 7 runs (6 k-points): from 34 s (123 atoms, 6 steps) to 72 s (123 atoms, 7 steps) on 16 vCPUs, summing to 6.2 min.", "r²SCAN single point, 10 runs: from 8 s (62 atoms, 12 k-points) to 69 s (123 atoms, 16 k-points) on 16 vCPUs, summing to 6.5 min.", "Together these used 5.2 vCPU-hours.", "Its runs, timed or not, include those on the perfect crystal, but not any shared ones behind its element's energy."]}}